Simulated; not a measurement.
{"formula": "Cs2Th(AsO4)2", "space_group": "I4_1/amd", "property": "Bader charges", "method": {"name": "r²SCAN, with Bader's analysis of the density", "program": "our DFT code", "known_error": "In our tests on over 100 crystals, our DFT code's and VASP's mean charges of an element differed by 0.01 e in the median, and by about 0.3 e at most, in perchlorates, where our DFT code's match a calculation with all the electrons."}, "notes": ["A Bader charge is not an oxidation state: in a salt it's usually smaller, and in an alloy it also counts how the atoms share the space.", "Our own script averages the atoms' charges, and gives any maximum of the density on a bond between two like atoms of a non-metal or metalloid to those atoms.", "The values leave out spin–orbit coupling.", "The remaining notes are on the crystal's structure and ground state.", "The gap in r²SCAN is typically 20 to 30% too narrow, by our tests."], "structure": {"origin_choice": 2, "cell": {"a": 7.367, "c": 18.557}, "sites": [["Cs", "8c", 0, 0, 0], ["Th", "4b", 0, 0.25, 0.375], ["As", "8e", 0, 0.25, 0.1995], ["O", "16h", 0, 0.0663, 0.605], ["O", "16h", 0, 0.0729, 0.2573]], "relaxed_in": "r²SCAN", "starting_structure": "a measured one from the Crystallography Open Database"}, "values": {"mean_charges_e": {"Cs": 0.9, "Th": 2.91, "As": 2.81, "O": -1.29}, "mean_basin_volumes_Å3": {"Cs": 35.6, "Th": 17.4, "As": 8.1, "O": 17.1}}, "ground_state": {"method": "r²SCAN", "program": "our DFT code", "energy_above_hull_meV_per_atom": 0, "magnetic_order": "none"}, "notes_on_the_results": {"notes": ["The basins leave out 4% of the cell, where the density is under 0.001 electrons per bohr³."]}, "run_times": {"this_property": ["Our DFT code, r²SCAN single point with Bader charges (26 atoms, 75 k-points): 34 s on 4 vCPUs (AMD EPYC)."]}}